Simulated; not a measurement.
{"formula": "Rh4Si3P", "space_group": "Pm", "property": "relaxed structure and formation energy", "method": {"name": "r²SCAN", "program": "dft", "known_error": "On alloys and other crystals with few anions or none in our tests, it missed measured formation enthalpies by 0.05 eV per atom and volumes by 1.5% on average. Its competing phases and elements may have used any of our builds. Put on one zero, their energies agreed within 0.13 meV per atom in nine of ten, but about one magnetic run in fifty ended in another state."}, "notes": ["A learned potential took the relaxation's first steps, and DFT finished it. No distortion of lower symmetry was looked for, except any that an order of spins or orbitals brings, so the crystal may be unstable against one.", "The hull is built from a list of measured and predicted phases of these elements, in the same method. Most of those were relaxed by a learned potential and then loosely by DFT, which in a few left the potential's cell as it was.", "In our tests the cohesive energies of 22 transition metals missed by 0.4 eV per atom on average, and a compound carries its elements' errors in proportion.", "The states at the Fermi level are averaged over about 0.1 eV.", "A label such as Rh1 counts that element's sites, in the structure's order.", "The formation energy is relative to fcc Rh, diamond Si and black P (measured enthalpies usually start from red P or else from white P, which lies higher).", "Our list of phases has no other structure of this formula, so none was compared."], "values": {"formation_energy_eV_per_atom": -0.843, "energy_above_hull_meV_per_atom": 0, "cohesive_energy_eV_per_atom": 5.74, "band_gap_eV": 0.0, "states_at_fermi_level_per_eV_per_atom": 0.17, "unenhanced_sommerfeld_coefficient_mJ_per_K2_per_mol_of_atoms": 0.39, "density_g_per_cm3": 7.91, "volume_Å3_per_atom": 13.82, "magnetic_order": "none", "dimensions_of_bonding": 3, "is_polar": true, "nearest_neighbours_Å": {"Rh–P": 2.34, "Rh–Si": 2.38}, "neighbours": {"Rh1": "2 P at 2.34 Å, 4 Si (1 at 2.43, 1 at 2.48 and 2 at 2.58 Å) and 4 Rh (1 at 2.75, 1 at 2.81 and 2 at 3.02 Å)", "Rh2": "4 Si (2 at 2.38, 1 at 2.39 and 1 at 2.44 Å), 2 P at 2.56 Å and 4 Rh (1 at 2.75, 1 at 2.81 and 2 at 2.96 Å)", "Rh3 and Rh4": "1 P at 2.36 to 2.45 Å, 5 Si at 2.39 to 2.54 Å and 4 Rh at 2.78 to 3.02 Å", "Si1": "6 Rh (3 at 2.39, 1 at 2.48 and 2 at 2.50 Å) and 2 P at 2.74 Å", "Si2 and Si3": "6 Rh at 2.38 to 2.58 Å and 2 Si at 2.68 Å", "P": "6 Rh at 2.34 to 2.56 Å and 2 Si at 2.74 Å"}, "lowest_mixture_of_other_formulas": [{"formula": "RhSi", "space_group": "Pnma", "share_of_atoms": 0.75, "formation_energy_eV_per_atom": -0.846, "structure_is_from": "the Materials Project"}, {"formula": "RhP2", "space_group": "P2_1/c", "share_of_atoms": 0.125, "formation_energy_eV_per_atom": -0.741, "structure_is_from": "the Materials Project"}, {"formula": "Rh2P", "space_group": "Fm-3m", "share_of_atoms": 0.125, "formation_energy_eV_per_atom": -0.844, "structure_is_from": "the Materials Project"}], "energy_above_that_mixture_meV_per_atom": -10}, "structure": {"cell": {"a": 5.459, "b": 3.292, "c": 6.153, "beta": 90.25}, "sites": [["Rh", "1a", 0, 0, 0], ["Rh", "1a", 0.5056, 0, 0.9137], ["Rh", "1b", 0.5114, 0.5, 0.5137], ["Rh", "1b", 1.0071, 0.5, 0.4117], ["Si", "1a", 0.1965, 0, 0.6372], ["Si", "1a", 0.6853, 0, 0.277], ["Si", "1b", 0.3271, 0.5, 0.1437], ["P", "1b", 0.8289, 0.5, 0.7765]], "relaxed_in": "r²SCAN", "before_relaxation": {"source": "a guess, made by putting other elements into a known structure and scaling its cell", "space_group": "Pm", "cell": {"a": 5.467, "b": 3.301, "c": 6.183, "beta": 90.08}, "sites": [["Rh", "1a", 0, 0, 0], ["Rh", "1a", 0.4954, 0, 0.8998], ["Rh", "1b", 0.496, 0.5, 0.4895], ["Rh", "1b", 0.9978, 0.5, 0.3953], ["Si", "1a", 0.1926, 0, 0.6204], ["Si", "1a", 0.6795, 0, 0.2614], ["Si", "1b", 0.3158, 0.5, 0.1282], ["P", "1b", 0.8174, 0.5, 0.7638]]}}, "notes_on_the_results": {"notes": ["No lower state came from starting with parallel spins."]}, "run_times": {"relaxation_and_ground_state": ["The learned potential PET-MAD, first guess at the structure, which DFT may not use (8 atoms): 15 s on 4 vCPUs (AMD EPYC).", "r²SCAN single point, 4 runs (8 atoms): from 10 s (288 k-points, light settings) to 22 s (288 k-points, spin-polarised, light settings) on 4 vCPUs (AMD EPYC), summing to 63 s.", "r²SCAN single point (8 atoms, 792 k-points): 10 s on 16 vCPUs (AMD EPYC).", "r²SCAN relaxation (8 atoms, 320 k-points, 7 steps): 12 s on 16 vCPUs (AMD EPYC).", "r²SCAN single point with band energies (8 atoms, 384 k-points, bands at 531 k-points): 13 s on 16 vCPUs (AMD EPYC).", "Together these used 15 vCPU-minutes."]}}